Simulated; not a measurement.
{"formula": "VTeF2", "space_group": "P2/c", "property": "plasma frequency and Fermi velocity", "method": {"name": "r²SCAN+U+rVV10 (U = 1 eV on V)", "program": "The DFT code and BoltzTraP2 26.3.1", "known_error": "In our tests on 28 metals, its plasma frequencies missed the measured ones by 13% in the median and were mostly too high, most of all in the magnets Fe and FeSn, at 1.7 and 2.6 times the measured."}, "notes": ["BoltzTraP2 interpolated the bands from 11439 irreducible k-points. The sums over the Fermi surface are at 300 K, without spin–orbit coupling. The plasma frequency is Drude's, unscreened. All electrons are taken to have one mean free path λ, which isn't calculated. Correlations that make electrons heavier are left out.", "These figures depend on the U, and this method can leave a real Mott insulator metallic.", "These are the figures of the magnetic order that is given, and can change much with that order.", "The remaining notes are on the crystal's structure and ground state.", "r²SCAN+U+rVV10 can choose the wrong magnetic order, or give one to a crystal that really has none.", "With a U, an order of the d orbitals can distort a crystal far more than it really does."], "caution": "Some of these results are doubtful; see the notes after them.", "values": {"plasma_frequency_eV": 5.96, "rms_fermi_velocity_1e5_m_per_s": 11.4, "resistivity_times_mean_free_path_1e-16_ohm_m2": 19.0, "lowest_plasma_frequency_eV": 0.71, "highest_plasma_frequency_eV": 7.65, "resistivity_times_mean_free_path_along_best_axis_1e-16_ohm_m2": 12.1, "resistivity_times_mean_free_path_along_worst_axis_1e-16_ohm_m2": 535}, "structure": {"cell": {"a": 8.211, "b": 3.097, "c": 5.831, "beta": 95.02}, "sites": [["V", "2e", 0, 0.2456, 0.25], ["Te", "2f", 0.5, 0.0088, 0.25], ["F", "4g", 0.1151, 0.2557, 0.9398]], "relaxed_in": "r²SCAN+U+rVV10 (U = 1 eV on V)", "starting_structure": "a calculated one from the Alexandria database"}, "ground_state": {"method": "r²SCAN+U+rVV10", "program": "dft", "energy_above_hull_meV_per_atom": 147, "magnetic_order": "antiferromagnetic"}, "notes_on_the_results": {"notes": ["The plasma frequency is 7.65 eV along c, 6.89 along b and 0.71 normal to the bc plane, with a root mean square of 5.96. On their own k-mesh, these sums have 0.19 states per eV and atom at the Fermi level.", "The resistivity times λ is 12.1 × 10⁻¹⁶ Ω m² along c, 13.5 along b and 535 normal to the bc plane, with a harmonic mean of 19.0.", "These figures aren't quite converged: between the two densest k-meshes that were used, the lowest, the middle and the highest plasma frequency differ by 0.01, 0.15 and 0.41 eV, and their root mean square by 4%.", "The remaining notes are on the crystal's structure and ground state.", "The crystal's relaxation began in space group R-3m with 4 atoms in the primitive cell, and didn't keep that symmetry.", "The crystal comes out as a metal with its U, which suits insulators: a U favours moments, and an order of charges or orbitals that would open a gap can be missed."]}, "run_times": {"this_property": ["r²SCAN+U+rVV10 single point with band energies, 25 runs (16 atoms, 864 k-points, spin-polarised): from 76 s (bands at 78 k-points) to 3.7 min (bands at 1,040 k-points) on 16 vCPUs (AMD EPYC), summing to 63 min.", "BoltzTraP2, band interpolation and Boltzmann transport, 4 runs (16 atoms, 16 bands): from 19 s (78 irreducible k-points) to 35 s (1,488 irreducible k-points) on 4 vCPUs (Intel Xeon), summing to 1.7 min.", "BoltzTraP2, band interpolation and Boltzmann transport, 2 runs (16 atoms, 16 bands): 1.9 min (4,090 irreducible k-points) and 7.2 min (11,439 irreducible k-points) on 32 vCPUs (AMD EPYC).", "Together these used 22 vCPU-hours."]}}